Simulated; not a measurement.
{"formula": "Cs2CaHg2Se4", "space_group": "C2/m", "property": "refractive index and optical absorption", "method": {"name": "r²SCAN+rVV10 by independent particles, moved to HSE06's gap, without excitons, local fields, phonons or spin–orbit coupling", "program": "dft", "known_error": "In our tests on 54 crystals with direct gaps over 1.2 eV, it missed the refractive index measured below the gap by 3% on average, while Abbe numbers were about a quarter too high, and absorption near the edge was often only half the measured."}, "notes": ["If p, d or f levels of Hg form a band edge, spin–orbit coupling mixes them, which can shrink the spread between polarisations.", "The onsets share the error of HSE06's gap. In our tests on 150 semiconductors to which it gave 1 to 4 eV, HSE06 missed the measured gap by 0.3 eV on average, and was up to about 1 eV too narrow in ionic ones.", "The remaining notes are on the crystal's structure and ground state.", "The gap in r²SCAN+rVV10 is typically 20 to 30% too narrow, by our tests.", "With spin–orbit coupling a gap in r²SCAN+rVV10 is usually too narrow, so it needn't be nearer the real one than the gap without."], "caution": "Some of these results are doubtful; see the notes after them.", "structure": {"cell": {"a": 16.391, "b": 4.365, "c": 8.335, "beta": 107.85}, "sites": [["Cs", "4i", 0.1288, 0, 0.5584], ["Ca", "2a", 0, 0, 0], ["Hg", "4i", 0.3369, 0, 0.024], ["Se", "4i", 0.2021, 0, 0.1774], ["Se", "4i", 0.4895, 0, 0.2353]], "relaxed_in": "r²SCAN+rVV10", "starting_structure": "a calculated one from the Alexandria database"}, "values": {"refractive_index_at_long_wavelengths": 2.41, "electronic_permittivity": 5.83, "refractive_index_at_589_nm": 2.76, "refractive_index_at_589_nm_by_polarisation": {"along c": 2.58, "perpendicular to the bc plane": 2.82, "along b": 2.87}, "birefringence_at_long_wavelengths": 0.16, "birefringence_at_589_nm": 0.294, "abbe_number": null, "onset_of_direct_absorption_at_1_per_μm_eV": 1.98, "onset_above_band_gap_eV": 0.03, "onset_of_direct_absorption_at_10_per_μm_eV": 3.0, "direct_absorption_at_589_nm_per_μm": 2.6, "efficiency_of_an_ideal_solar_cell_0.5_μm_thick_by_direct_absorption_percent": 22.5}, "ground_state": {"method": "r²SCAN+rVV10", "program": "dft", "energy_above_hull_meV_per_atom": 16, "magnetic_order": "none"}, "notes_on_the_results": {"notes": ["Every transition is moved up by 0.51 eV, which makes the least direct gap 1.95 eV, as in HSE06. That is also its band gap.", "The transition across r²SCAN+rVV10's least direct gap, at Γ, is allowed: its Kane energy 2|p|²/m is 3.26 eV, as a mean over polarisations. That is summed over the 2 transitions within about 0.03 eV of the lowest.", "Some polarisation reaches 1 per μm at 1.96 eV, and at 2.24 eV all of them do, a spread of 0.28 eV. The first polarisation lies along b and the last at 46° from c, 90° apart.", "Up to 9 eV, the mean ε₂, smoothed by 0.1 eV, has peaks of 6.3 at 3.8 eV and 7.0 at 5.5 eV.", "Light of 589 nm lies above the direct gap, so the index there is the real part of a complex one, which we haven't tested and which can change fast with the wavelength. The mean index rises by 0.0820 from 656 to 486 nm, for an Abbe number of 21.4, which doesn't count, since the crystal absorbs at or near those wavelengths.", "Sunlight (AM1.5G) offers 15.8 mA/cm² above the band gap of 1.95 eV, of which a film 500 nm thick on a mirror, with no reflection at its front, absorbs 14.8. With only the radiative loss of a perfect absorber with that gap, a film's efficiency would be 22.5%.", "Spin–orbit coupling, which is left out, narrows the least direct gap by 0.14 eV, and may move the onsets by as much."]}, "run_times": {"this_property": ["HSE06 single point with band energies (9 atoms, 72 k-points, bands at 3 k-points): 42 s on 16 vCPUs (Intel Xeon).", "r²SCAN+rVV10 single point with independent-particle optics (9 atoms, 80 k-points, 40-point k-mesh for the optics, 121 bands, k·p interpolation between the k-points): 87 s on 4 vCPUs (Intel Xeon).", "r²SCAN+rVV10 single point with independent-particle optics (9 atoms, 80 k-points, 1 k-point for the optics, 20 empty bands): 57 s on 4 vCPUs (Intel Xeon).", "Together these used 21 vCPU-minutes."]}}